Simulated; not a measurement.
{"formula": "SrRuPF", "space_group": "P4/nmm", "property": "relaxed structure and formation energy", "method": {"name": "r²SCAN", "program": "dft", "known_error": "On compounds other than oxides and halides in our tests, it missed measured formation enthalpies by 0.06 eV per atom and volumes by 1.6% on average. Its competing phases and elements may have used any of our builds. Put on one zero, their energies agreed within 0.13 meV per atom in nine of ten, but about one magnetic run in fifty ended in another state."}, "notes": ["A learned potential took the relaxation's first steps, and DFT finished it. No distortion of lower symmetry was looked for, except any that an order of spins or orbitals brings, so the crystal may be unstable against one.", "The hull is built from a list of measured and predicted phases of these elements, in the same method. Most of those were relaxed by a learned potential and then loosely by DFT, which in a few left the potential's cell as it was.", "In our tests the cohesive energies of 22 transition metals missed by 0.4 eV per atom on average, and a compound carries its elements' errors in proportion.", "The states at the Fermi level are averaged over about 0.1 eV.", "The formation energy is relative to fcc Sr (ferromagnetic in r²SCAN, unlike the real metal; the moments lower that metal by about 8 meV per Sr atom), hcp Ru, black P (measured enthalpies usually start from red P or else from white P, which lies higher) and F₂ molecules.", "Our list of phases has no other structure of this formula, so none was compared."], "values": {"formation_energy_eV_per_atom": -2.265, "energy_above_hull_meV_per_atom": 0, "cohesive_energy_eV_per_atom": 5.35, "band_gap_eV": 0.0, "states_at_fermi_level_per_eV_per_atom": 0.24, "unenhanced_sommerfeld_coefficient_mJ_per_K2_per_mol_of_atoms": 0.56, "density_g_per_cm3": 5.67, "volume_Å3_per_atom": 17.48, "magnetic_order": "none", "dimensions_of_bonding": 3, "is_polar": false, "nearest_neighbours_Å": {"Ru–P": 2.33, "Sr–F": 2.46}, "neighbours": {"Sr": "4 F at 2.46 Å and 4 P at 3.33 Å [SrF₄P₄ square antiprism]", "Ru": "4 P at 2.33 Å and 4 Ru at 2.85 Å [RuP₄ tetrahedron, angles 105 to 120°]", "P": "4 Ru at 2.33 Å and 4 Sr at 3.33 Å", "F": "4 Sr at 2.46 Å"}, "shortest_distances_of_other_pairs_Å": {"Sr–Ru": 3.52}, "lowest_mixture_of_other_formulas": [{"formula": "SrRu2P2", "space_group": "I4/mmm", "share_of_atoms": 0.625, "formation_energy_eV_per_atom": -1.045, "structure_is_from": "the Materials Project"}, {"formula": "SrF2", "space_group": "Fm-3m", "share_of_atoms": 0.375, "formation_energy_eV_per_atom": -4.24, "structure_is_from": "the Materials Project"}], "energy_above_that_mixture_meV_per_atom": -22}, "structure": {"origin_choice": 2, "cell": {"a": 4.027, "c": 8.62}, "sites": [["Sr", "2c", 0.25, 0.25, 0.3354], ["Ru", "2a", 0.75, 0.25, 0], ["P", "2c", 0.25, 0.25, 0.8648], ["F", "2b", 0.75, 0.25, 0.5]], "relaxed_in": "r²SCAN", "before_relaxation": {"source": "a calculated one from the Alexandria database", "space_group": "P4/nmm", "origin_choice": 2, "cell": {"a": 4.073, "c": 8.63}, "sites": [["Sr", "2c", 0.25, 0.25, 0.3337], ["Ru", "2a", 0.75, 0.25, 0], ["P", "2c", 0.25, 0.25, 0.8652], ["F", "2b", 0.75, 0.25, 0.5]]}}, "notes_on_the_results": {"notes": ["Through its 4 P and 4 F, Sr shares faces with 4 Sr, edges with 4 Sr and 4 Ru, and corners with 4 Sr and 8 Ru. Through its 4 P, Ru shares edges with 4 Sr and 4 Ru, and corners with 8 Sr and 4 Ru (Ru–P–Ru 120°).", "The relaxed crystal is itself among the listed phases, one from Alexandria.", "No moments survive from a start with parallel spins.", "Its electrons could fill whole bands, but these overlap the next by at least 1.09 eV."]}, "run_times": {"relaxation_and_ground_state": ["The learned potential PET-MAD, first guess at the structure, which DFT may not use (8 atoms): 9 s on 4 vCPUs (Intel Xeon).", "r²SCAN single point, 4 runs (8 atoms): from 9 s (64 k-points, spin-polarised) to 23 s (576 k-points) on 4 vCPUs (AMD EPYC), summing to 54 s.", "r²SCAN relaxation (8 atoms, 294 k-points, 6 steps): 16 s on 4 vCPUs (AMD EPYC).", "r²SCAN relaxation (8 atoms, 576 k-points, 5 steps): 13 s on 16 vCPUs (AMD EPYC).", "r²SCAN single point with band energies (8 atoms, 294 k-points, bands at 160 k-points): 18 s on 4 vCPUs (AMD EPYC).", "Together these used 9.9 vCPU-minutes."]}}